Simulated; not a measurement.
{"formula": "TlPO2F2", "space_group": "Cmcm", "property": "relaxed structure and formation energy", "method": {"name": "r²SCAN+rVV10", "program": "our DFT code", "known_error": "On layered crystals in our tests, it missed measured formation enthalpies by 0.08 eV per atom and volumes by 1.9% on average; but in 131 F-rich crystals, r²SCAN+rVV10, mostly without a U, made every volume smaller than the measured one, by 6% on average. Its competing phases and elements may have used any of our builds. Put on one zero, their energies agreed within 0.13 meV per atom in nine of ten, but about one magnetic run in fifty ended in another state."}, "notes": ["A learned potential took the relaxation's first steps, and DFT finished it. No distortion of lower symmetry was looked for, except any that an order of spins or orbitals brings, so the crystal may be unstable against one.", "The values with spin–orbit coupling rest on a further run, with no atom moved. All the others leave it out. In our tests on six compounds, our DFT code and VASP differed by 0.01 eV per atom on average in the coupling's effect on the formation energy.", "The hull is built from a list of measured and predicted phases of these elements, in the same method. Most of those were relaxed by a learned potential and then loosely by DFT, which in a few left the potential's cell as it was.", "Without spin–orbit coupling, which lowers free atoms of Tl, Pb, Bi and Po, the cohesive energy is too high.", "The formation energy is relative to hcp Tl, black P (measured enthalpies usually start from red P or else from white P, which lies higher), O₂ molecules and F₂ molecules.", "The gap in r²SCAN+rVV10 is typically 20 to 30% too narrow, by our tests.", "With spin–orbit coupling a gap in r²SCAN+rVV10 is usually too narrow, so it needn't be nearer the real one than the gap without."], "caution": "Some of these results are doubtful; see the notes after them.", "structure": {"cell": {"a": 6.282, "b": 7.471, "c": 8.267}, "sites": [["Tl", "4a", 0, 0, 0], ["P", "4c", 0, 0.5077, 0.25], ["O", "8g", 0.2067, 0.6028, 0.25], ["F", "8f", 0, 0.3687, 0.1072]], "relaxed_in": "r²SCAN+rVV10", "before_relaxation": {"source": "a calculated one, made by putting other elements into a structure from the Materials Project or the Crystallography Open Database and relaxing it with the learned potential PET-OMat", "space_group": "Cmcm", "cell": {"a": 6.211, "b": 9.879, "c": 8.798}, "sites": [["Tl", "4a", 0, 0, 0], ["P", "4c", 0, 0.4055, 0.25], ["O", "8g", 0.2119, 0.4765, 0.25], ["F", "8f", 0, 0.2987, 0.1132]]}}, "values": {"formation_energy_eV_per_atom": -2.297, "energy_above_hull_meV_per_atom": 38, "cohesive_energy_eV_per_atom": 4.53, "band_gap_eV": 4.43, "gap_is_direct": false, "least_direct_gap_eV": 4.48, "density_g_per_cm3": 5.23, "volume_Å3_per_atom": 16.17, "magnetic_order": "none", "formation_energy_with_spin_orbit_eV_per_atom": -2.263, "band_gap_with_spin_orbit_eV": 4.2, "least_direct_gap_with_spin_orbit_eV": 4.27, "dimensions_of_bonding": 3, "is_polar": false, "nearest_neighbours_Å": {"P–O": 1.48, "P–F": 1.57, "Tl–O": 2.87}, "neighbours": {"Tl": "4 O at 2.87 Å and 2 F at 2.89 Å [4 more F at 3.41 Å]", "P": "2 O at 1.48 Å and 2 F at 1.57 Å", "O": "1 P at 1.48 Å and 2 Tl at 2.87 Å", "F": "1 P at 1.57 Å and 1 Tl at 2.89 Å (P–F–Tl 149°)"}, "lowest_mixture_of_other_formulas": [{"formula": "TlPO3", "space_group": "P-42_1c", "share_of_atoms": 0.556, "formation_energy_eV_per_atom": -2.013, "structure_is_from": "the Materials Project"}, {"formula": "TlPF6", "space_group": "R-3", "share_of_atoms": 0.444, "formation_energy_eV_per_atom": -2.738, "structure_is_by_analogy": true}], "energy_above_that_mixture_meV_per_atom": 38}, "notes_on_the_results": {"notes": ["The crystal's relaxation moved far from the starting structure.", "Through its 4 O and 2 F, Tl shares edges with 2 Tl, and corners with 6 P. Through its 2 O and 2 F, P shares corners with 6 Tl.", "Another structure of this formula, one from our own calculations in space group C2/c, lies 29 meV per atom below the crystal. That structure has a formation energy of −2.326 eV per atom and 15.9 Å³ per atom, and is listed with 12 atoms in its primitive cell. On its own mesh of k-points, that structure's gap is 4.8 eV in r²SCAN+rVV10.", "No moments survive from a start with parallel spins.", "The band gap is indirect, from a point near k = (0.4, 0, 0) to Γ. The least direct gap lies at the zone-boundary point k = (0.5, 0.5, 0). Here k is in the reciprocal axes of the conventional cell."]}, "run_times": {"relaxation_and_ground_state": ["The learned potential PET-MAD, first guess at the structure, which DFT may not use (12 atoms): 17 s on 4 vCPUs (AMD EPYC).", "Our DFT code, r²SCAN+rVV10 single point, 2 runs (12 atoms): 10 s (32 k-points) and 19 s (48 k-points, spin-polarised) on 4 vCPUs (Intel Xeon).", "Our DFT code, r²SCAN+rVV10 relaxation, 3 runs (12 atoms): from 5 s (48 k-points, 2 steps) to 16 s (48 k-points, 12 steps) on 4 vCPUs (Intel Xeon 6975P-C), summing to 33 s.", "Our DFT code, r²SCAN+rVV10 single point with band energies, 3 runs (12 atoms, 48 k-points): from 5 s (bands at 9 k-points) to 8 s (bands at 79 k-points) on 4 vCPUs, summing to 19 s.", "Our DFT code, r²SCAN+rVV10+SOC single point with band energies (12 atoms, 32 k-points, bands at 11 k-points): 17 s on 16 vCPUs (Intel Xeon).", "Our DFT code, r²SCAN+rVV10+SOC single point with band energies (12 atoms, 32 k-points, with a search for the band edges over many further k-points): 20 s on 4 vCPUs (Intel Xeon Platinum 8375C).", "Together these used 12 vCPU-minutes."]}}